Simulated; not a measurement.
{"formula": "FePS", "space_group": "P2_1/c", "property": "point defect", "of": {"defect": "P vacancy"}, "method": {"name": "DD-RSH-CAM supercell at one k-point, with the atoms held where r²SCAN left them after a search in PBEsol, and corrected for its size", "program": "VASP 6.6.1, with our DFT code for the band gap and the permittivities, and pydefect 0.10.1 for the correction", "known_error": "This sort of defect wasn't checked systematically, but donors' levels deeper than 0.1 eV were 0.4 eV from measured ones on average, and anion vacancies' 0.2 eV."}, "notes": ["Charges from +3 to −3 were calculated, in a supercell of 72 atoms whose images lie 10.5 Å apart. There, at one mean-value k-point, away from Γ, VASP relaxed 23 defect structures with PBEsol, and then, with r²SCAN, the best at each charge that the defect held. A relaxation stops, often at its first step in the second functional, once it is predicted to gain under 4 meV more in the first or 8 meV in the second, and that gain is counted. One that runs out of steps may have up to 50 meV left. The size correction (after Kumagai and Oba) uses a static permittivity of 27 to 31 by axis.", "VASP then ran DD-RSH-CAM on six of the defect's structures and on the perfect cell, with the atoms held. Those are the states that were stable in r²SCAN or might become so, and the hybrid hasn't tested any other charge. The valence-band top is the perfect cell's highest level, moved by r²SCAN's step from its k-point to the true top, and the gap of 0.7 eV is DD-RSH-CAM's by our DFT code. DD-RSH-CAM's share of exact exchange falls from 100% at short range to 5% at long range, which is the inverse of the crystal's electronic permittivity, and is half way between at 0.3 Å. Where a band edge is made of d levels whose shell isn't full, DD-RSH-CAM's gap can be far too wide: by 1 to 3 eV in the monoxides from MnO to NiO (Liu et al., 2020, J. Phys.: Condens. Matter 32, 015502). In our tests it is 0.7 eV too wide in TiO₂, whose shell is empty, and in LiCoO₂, whose cobalt has no moment, it is 6.5 eV where HSE06 gives 4.2.", "This method can miss carriers that trap themselves on low-spin Co in its oxides, so it may miss one on Fe here, and a shallow level may in truth be deep."], "caution": "Some of these results are doubtful; see the notes after them.", "structure": {"cell": {"a": 5.5, "b": 5.489, "c": 5.544, "beta": 111.11}, "sites": [["Fe", "4e", 0.2235, 0.0008, 0.2075], ["P", "4e", 0.3524, 0.6264, 0.1266], ["S", "4e", 0.1596, 0.1255, 0.8162]], "relaxed_in": "r²SCAN", "starting_structure": "a calculated one from the Materials Project"}, "values": {"host_band_gap_eV": 0.67, "stable_charges": null, "transition_levels": [{"charges": "+1/0", "above_valence_band_eV": null, "below_conduction_band_eV": null}]}, "ground_state": {"method": "r²SCAN", "program": "our DFT code", "energy_above_hull_meV_per_atom": 37, "magnetic_order": "none"}, "notes_on_the_results": {"notes": ["In a hybrid, at least one of this crystal's defects came out stable throughout the gap with its spin spread over many atoms. So the host's own atoms probably take moments in any cell that has spin, which then lies far too low beside those that were run without it. No charge or level here is settled.", "As the Fermi level rises through the gap, the defect's charge seems to go from +1 to 0. (+1/0) came out shallow: no deeper state of its electron was found, and a hydrogen-like model with a calculated band mass of 1.8 free-electron masses binds it by roughly 0.031 eV. No negative state was found to be stable in the gap.", "Counting from the valence-band top, the study from r²SCAN's energies, in HSE06's gap of 1.2 eV, has (+1/0) at 0.61 eV; (0/−1) at 0.67 eV. That puts (+1/0) 0.58 eV and (0/−1) 0.53 eV below HSE06's conduction-band bottom. Not all of that study's levels are settled.", "At a charge of +1, its nearest S (at first 2.22 Å away) moves about 0.05 Å inwards, and its 3 nearest Fe (at first 2.28 Å away) move about 0.05 Å outwards.", "In DD-RSH-CAM some of the charge is in a band at a charge of +2, 0, −1 and −2, so those are left out.", "At a charge of +1, DD-RSH-CAM leaves a force of 1.1 eV/Å, net of any in the perfect cell, on an atom, so that state might gain up to some tenths of an eV by relaxing.", "These further numbers aren't settled. States at a charge of +2 and 0 aren't counted, since some of the charge is in a band. If they are counted, then by DD-RSH-CAM's own states, at +3, +2, +1, 0, −1 and −2, (+1/0) lies 13.95 eV inside the valence band, and the charge is +2 throughout the gap. A level so far inside a band says little of the defect, since one of its two states is then far from the lowest at its charge. The energy of so spread an electron depends on the cell. At its one k-point, the perfect crystal's lowest empty level lies 0.33 eV above the conduction-band bottom, and the electron gains up to 0.10 eV by exchange with itself.", "The remaining notes are on the crystal's structure and ground state.", "The crystal lies 37 meV per atom above another structure of this formula, one from our own calculations in space group P2_1/c too but with its atoms arranged differently.", "At its size, the gap in r²SCAN is typically 20 to 40% too narrow, by our tests, and can be under half the real one."]}, "run_times": {"this_property": ["Our DFT code, r²SCAN DFPT permittivity and Born charges with their ground state (12 atoms, 150 k-points, further k-points of its own for the field's response): 20 s on 16 vCPUs (AMD EPYC).", "Our DFT code, RPA@r²SCAN dielectric matrix at one q-point with its ground state (12 atoms, 4 k-points, 651 empty bands, 150 eV screening cutoff): 10 s on 16 vCPUs (AMD EPYC).", "Our DFT code, DD-RSH-CAM single point, 2 runs (12 atoms, 96 k-points): 83 to 84 s each on 16 vCPUs (AMD EPYC).", "Our DFT code, DD-RSH-CAM's screened stand-in single point with band energies (12 atoms, 96 k-points, bands at 4 k-points): 1.9 min on 16 vCPUs (AMD EPYC).", "Our DFT code, r²SCAN single point (12 atoms, 72 k-points): 7 s on 4 vCPUs (AMD EPYC).", "Our DFT code, HSE06 single point with band energies (12 atoms, 96 k-points, bands at 4 k-points): 2.2 min on 16 vCPUs (AMD EPYC).", "Our DFT code, r²SCAN single point with band energies (12 atoms, 144 k-points, bands at 4 k-points): 12 s on 4 vCPUs (AMD EPYC).", "Our DFT code, r²SCAN DFPT Γ-point phonons, permittivity and Born charges with their ground state (12 atoms, 150 k-points, further k-points of its own for the field's response): 37 s on 16 vCPUs (AMD EPYC).", "pydefect, finite-size charge corrections, 31 runs: 2 to 3 s each on 4 vCPUs (AMD EPYC), summing to 70 s.", "Its runs, timed or not, include those on the perfect crystal, and the semilocal search for the defect's structures."]}}